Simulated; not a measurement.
{"formula": "CsTcHBr6", "space_group": "P-1", "property": "magnetic ground state among collinear orders", "method": {"name": "r²SCAN+rVV10", "program": "dft", "known_error": "On insulators without a U in our tests, it told rightly whether a magnet has a net moment or is an antiferromagnet in 124 of 135, missed measured ordered moments by 0.4 μB on average, and gave an order to 9 of 22 that really have none. Its competing phases and elements may have used any of our builds. Put on one zero, their energies agreed within 0.13 meV per atom in nine of ten, but about one magnetic run in fifty ended in another state."}, "notes": ["The moments are spins alone, and a site's is that within a sphere whose radius is about 0.4 of its atom's shortest bond. That holds only a third to three quarters of a 4d or 5d ion's spin.", "A label such as Br2 counts that element's sites, in the structure's order.", "Without a U, the gap in r²SCAN+rVV10 of a compound with moments on an open d shell can be several times too narrow."], "caution": "Some of these results are doubtful; see the notes after them.", "values": {"magnetic_order": "antiferromagnetic", "kind_of_order_is_decided_in_this_method": true, "net_moment_μB_per_formula_unit": 0.0, "site_moments_μB": {"Tc": [2.1, -2.1], "Br2": [0.06, -0.06], "Br3": [0.06, -0.06]}, "list_of_orders": [{"order": "the ground state's order (spins opposed in all of the Tc–Tc pairs at 6.42 Å and all at 6.69 Å)", "energy_meV_per_magnetic_atom": -10.6}, {"order": "spins opposed in half of the Tc–Tc pairs at 6.42 Å and all at 6.69 Å", "energy_meV_per_magnetic_atom": -7.7}, {"order": "spins opposed in all of the Tc–Tc pairs at 6.42 Å and none at 6.69 Å", "energy_meV_per_magnetic_atom": -6.8}, {"order": "spins opposed in none of the Tc–Tc pairs at 6.42 Å and all at 6.69 Å", "energy_meV_per_magnetic_atom": -4.2}, {"order": "parallel spins", "energy_meV_per_magnetic_atom": 0}]}, "structure": {"cell": {"a": 6.43, "b": 6.419, "c": 6.687, "alpha": 77.95, "beta": 77.98, "gamma": 94.67}, "sites": [["Cs", "1a", 0, 0, 0], ["Tc", "1h", 0.5, 0.5, 0.5], ["H", "1g", 0, 0.5, 0.5], ["Br", "2i", 0.159, 0.3121, 0.4377], ["Br", "2i", 0.2862, 0.5648, 0.8325], ["Br", "2i", 0.4293, 0.8491, 0.2972]], "relaxed_in": "r²SCAN+rVV10", "starting_structure": "a calculated one from the Alexandria database"}, "ground_state": {"method": "r²SCAN+rVV10", "program": "dft", "energy_above_hull_meV_per_atom": 35}, "notes_on_the_results": {"notes": ["By their coarse meshes of k-points, the list's energies can be several meV off.", "Spins are opposed in all of the Tc–Tc pairs at 6.42 Å and in all at 6.69 Å. The spins form alternating (111) layers, 4.1 Å apart. With its spins parallel, the net moment is 3.00 μB per formula unit, which counts the spin outside the spheres too.", "This is the lowest state found from 13 collinear starts. The list's distances and energies, per Tc, are from rougher runs with fewer k-points, on the structure relaxed from parallel spins. With the full k-points, and relaxed only where that promised a gain, this state lies 10.5 meV per Tc below parallel spins. Relaxing this order promised next to no gain, so its structure is the one to which the parallel start relaxed. The list leaves out further states, from −4.0 up."]}}